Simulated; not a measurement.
{"formula": "FeOTe", "space_group": "Pmma", "property": "orbital make-up of the electronic states", "method": {"name": "r²SCAN+rVV10, with Löwdin's projections of the states", "program": "our DFT code", "known_error": "In our tests on 61 crystals, our DFT code and VASP agreed within 0.05 eV on a centre and 1 point on a share nine times in ten, but another choice of orbitals often changes a share by 10 to 60% of itself, and typically moves a centre by 0.1 eV, or by 0.3 for an early metal's d and 0.7 for a metal's p."}, "notes": ["Our DFT code projects the states on free atoms' orbitals, made orthogonal by Löwdin's method, and our own script averages over energy, so counts and shares are approximate.", "A shell's centre is the mean energy of the middle 80% of its filled states, over all its element's atoms, and its marks are the means around their 10% and 90% points. Its count includes its share of the bonds, so a formally empty shell has one too.", "What a shell has below the lowest energy that is counted, as in the 2s bands of N, O and F, is left out, so its count can be short.", "Energies are from the Fermi level, and states are counted down to −12 eV, or −17 for Te 5s. A shell may have gaps between its marks, so its centre is a mean and needn't be a level. Weight in a distant band can pull a mark far out, and the centre too.", "Densities of states are of both spins, and are converged to about 5%, except beside narrow peaks and in dips. Those at the Fermi level are averaged over about 0.1 eV, so beside a steep edge they take in its tail.", "The rest of the states lies in shells that aren't named, such as most elements' outer s, or in no orbital, as between the atoms. Most metals' empty p shells aren't projected on, so their neighbours' counts and shares take in part of that weight.", "These states are calculated without spin–orbit coupling, which would split Te 5p.", "The remaining notes are on the crystal's structure and ground state.", "Without a U, r²SCAN+rVV10 can turn an insulating oxide or halide with moments into a metal.", "r²SCAN+rVV10 can give a metal moments that are too large, or that the real one lacks, and can choose the wrong order."], "caution": "The crystal's structure or ground state is in some doubt; see the notes after the results.", "structure": {"cell": {"a": 4.43, "b": 5.801, "c": 3.903}, "sites": [["Fe", "2e", 0.25, 0, 0.2468], ["O", "2e", 0.25, 0, 0.7473], ["Te", "2f", 0.25, 0.5, 0.2502]], "relaxed_in": "r²SCAN+rVV10", "starting_structure": "a calculated one from the Alexandria database"}, "values": {"filled_shells": {"Fe 3d": {"electrons_per_atom": 6.1, "centre_eV": -4.04, "lower_mark_eV": -6.4, "upper_mark_eV": -1.0}, "O 2p": {"electrons_per_atom": 5.2, "centre_eV": -4.64, "lower_mark_eV": -7.0, "upper_mark_eV": -1.9}, "Te 5s": {"electrons_per_atom": 1.9, "centre_eV": -11.77, "lower_mark_eV": -14.0, "upper_mark_eV": -6.0}, "Te 5p": {"electrons_per_atom": 4.0, "centre_eV": -3.54, "lower_mark_eV": -6.4, "upper_mark_eV": -1.0}}, "states_at_the_fermi_level_per_eV_per_atom": 0.56, "mean_states_per_eV_per_atom_in_ranges_from_the_fermi_level": {"−1.5 to 0 eV": 0.43, "−0.3 to 0 eV": 0.45, "0 to 0.3 eV": 0.53, "0 to 1.5 eV": 0.66}, "shares_at_the_fermi_level_percent": {"Fe 3d": 78, "Te 5p": 13, "O 2p": 6, "Te 5s": 1, "the rest": 1}, "states_at_the_fermi_level_per_eV_per_atom_of_its_element": {"Fe 3d": 1.32, "O 2p": 0.093, "Te 5s": 0.023, "Te 5p": 0.22}}, "ground_state": {"method": "r²SCAN+rVV10", "program": "our DFT code", "energy_above_hull_meV_per_atom": 216, "magnetic_order": "antiferromagnetic"}, "notes_on_the_results": {"notes": ["Within 1.5 eV of the Fermi level the density of states, per eV and atom and averaged over about 0.1 eV, is highest (1.36) at +1.20 eV. Within 1.5 eV of the Fermi level it is lowest (0.20) at +0.45 eV.", "The remaining notes are on the crystal's structure and ground state.", "The crystal's structure is within 0.1 Å of space group Cmmm.", "The crystal's relaxation began in space group P4/mmm with 3 atoms in the primitive cell, and didn't keep that symmetry.", "Another structure of this formula, one from Alexandria in space group Pm, lies 72 meV per atom below the crystal.", "Against the structure on which the magnetic orders were first compared, the lowest one's relaxation strains the crystal by up to 6.8%."]}, "run_times": {"this_property": ["Our DFT code, r²SCAN+rVV10 single point with density of states (12 atoms, 288 k-points, 1,500-point k-mesh for the density of states, spin-polarised): 47 s on 16 vCPUs (AMD EPYC)."]}}